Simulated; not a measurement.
{"material": "NaTaO₃/Sr₀.₅Ca₀.₅Sn₀.₂₅Ti₀.₇₅O₃ on NaTaO₃(001)", "family": "junctions of perovskite oxides", "design": {"substrate": "NaTaO3", "face": "001", "first": "NaTaO3", "second": "Sr0.5Ca0.5Sn0.25Ti0.75O3"}, "junction": "NaTaO₃/Sr₀.₅Ca₀.₅Sn₀.₂₅Ti₀.₇₅O₃ on NaTaO₃(001)", "structure": "perovskite", "substrate": "NaTaO₃", "face": "(001)", "method": {"program": "dft", "version": "0.2.0 for most permittivities and relaxations of superlattices", "settings": "PAW at 520 eV. Each layer is relaxed in r²SCAN as a strained bulk crystal. Its band edges are those of a dielectric-dependent hybrid, which is PBE0 with its share of exact exchange set once to the inverse of the layer's electronic permittivity in r²SCAN. r²SCAN adds the shifts from a finer k-mesh and from spin–orbit coupling. The potentials at the atoms of an r²SCAN superlattice line up the two layers, whose middles are held while the interfaces relax, and the barriers are the mean of its two interfaces'."}, "check_against_measurements": {"summary": "The barrier for holes was compared with five measured junctions (Schafranek et al., 2011; Treske et al., 2015; Baniecki et al., 2017; Kim et al., 2019; Hoffmann et al., 2026), which are too few for a verdict. Two of the five are photoemission values that their authors think 0.3 and 0.4 eV too small, and two more junctions were left out since laboratories disagree. Its mean error was 0.58 eV in a value, more than the measured values' mean size of 0.34 eV, and 0.43 eV in a change between two junctions, which beats predicting no change (0.73 eV) only through one of the five. Two barriers calculated as 1.1 eV were measured as 0.16 and 0.30 eV, and one calculated as −0.54 eV as 0.15 eV. HSE06, which hadn't been chosen beforehand, did better on the same five, with 0.37 eV in a value and 0.16 eV in a change. The barrier for electrons did worse than predicting no change, with a mean error of 1.2 eV on six junctions, whose values were derived from valence offsets and gaps, or from tunnelling fits that their authors call underestimates (Kim et al., 2017 and 2019; Cho et al., 2021). Alloys and the gaps are unchecked.", "properties": {"barrier for holes": {"bar": "missed, with too few cases, an error in a change of 0.43 eV, against a bar of 0.35 and 0.73 for predicting no change, and an error in a value of 0.58 eV, against a bar of 0.17", "least_change_taken_as_resolved": "0.75 eV"}}, "failed": {"barrier for electrons": "an error in a change of 0.83 eV, against a bar of 0.13 and 0.27 for predicting no change"}}, "warnings": "An alloy is one small ordered cell, the interfaces are undoped, and the atoms don't vibrate. Whether a layer could be grown, or would relax its strain, separate or take another structure, is untested. Each bulk layer keeps a centre of inversion, so a ferroelectric is calculated unpolarised. The superlattice's free planes can polarise. In five junctions with a titanate, barring their moves in the plane changed the r²SCAN line-up by up to 0.05 eV. Relaxed in the DFT code's r²SCAN, eleven alloys' lattice constants lay from 0.1% below to 0.8% above the interpolated ones, so an alloy's strains can be out by that much. Two B cations in equal amounts are in rock-salt order, whose gap may be far from a random alloy's. The layers share an AO plane at one interface and a BO₂ plane at the other, and the barriers are the mean of the two. Those planes leave no charge even where the cations' valences differ, so any electron gas is left out.", "definitions": "The barrier for electrons is the second layer's conduction edge less the first's, and that for holes is the first's valence edge less the second's. Of the four methods, the last is the result, and the only one that the check against measurements speaks of. The substrate only sets the lattice in the plane. Strain is positive under tension, against a lattice that in an alloy is interpolated linearly between calculated ones.", "barriers_from_the_first_layer_into_the_second_eV": {"r²SCAN": {"electrons": -0.328, "holes": -0.231}, "HSE06": {"electrons": -0.212, "holes": -0.201}, "dielectric-dependent hybrid": {"electrons": -0.285, "holes": -0.283}, "that hybrid with spin–orbit coupling": {"electrons": -0.175, "holes": -0.288}}, "calculated_alignment": "straddling (type I)", "layers": [{"material": "NaTaO₃", "is_an_ordered_model_of_an_alloy": false, "strains_along_the_cell_vectors_in_the_plane_percent": [0.0, 0.0], "principal_strains_in_the_plane_percent": [0.0, 0.0], "strain_along_the_growth_percent": 0.16, "mean_bonds_A": {"Ta–O": 1.981}, "mean_B_O_B_angles_degrees": {"in the plane": 156.8, "across the plane": 158.1}, "electronic_permittivity_r2scan": 4.75, "share_of_exact_exchange": 0.211, "orbitals_of_the_edges_r2scan": {"valence": {"O 2p": 0.992, "Ta 5d": 0.005}, "conduction": {"O 2p": 0.016, "Ta 5d": 0.984}}, "gap_eV": {"r²SCAN": 3.199, "HSE06": 4.18, "dielectric-dependent hybrid": 4.585, "that hybrid with spin–orbit coupling": 4.481}, "structure_before_relaxing_A": {"symbols": ["O", "O", "O", "O", "O", "O", "O", "O", "O", "O", "O", "O", "Ta", "Ta", "Ta", "Ta", "Na", "Na", "Na", "Na"], "cell": [[5.49, 0.0, 0.0], [0.0, 5.49, 0.0], [0.0, 0.0, 7.765]], "positions": [[1.23525, 1.50975, -0.194101], [3.98025, 1.23525, 0.194101], [1.50975, 4.25475, -0.194101], [4.25475, 3.98025, 0.194101], [0.274534, 0.0, 1.94125], [2.470466, 2.745, 1.94125], [1.23525, 1.50975, 4.076601], [3.98025, 1.23525, 3.688399], [1.50975, 4.25475, 4.076601], [4.25475, 3.98025, 3.688399], [-0.274534, 0.0, 5.82375], [3.019534, 2.745, 5.82375], [0.0, 0.0, 0.0], [2.745, 2.745, 0.0], [0.0, 0.0, 3.8825], [2.745, 2.745, 3.8825], [2.745, 0.0, 1.94125], [0.0, 2.745, 1.94125], [2.745, 0.0, 5.82375], [0.0, 2.745, 5.82375]]}, "structure_after_relaxing_A": {"symbols": ["O", "O", "O", "O", "O", "O", "O", "O", "O", "O", "O", "O", "Ta", "Ta", "Ta", "Ta", "Na", "Na", "Na", "Na"], "cell": [[5.49, 0.0, 0.0], [0.0, 5.49, 0.0], [0.0, 0.0, 7.777062]], "positions": [[1.161782, 1.581372, 7.510823], [3.906782, 1.163628, 0.266239], [1.583218, 4.326372, 7.510823], [4.328218, 3.908628, 0.266239], [0.368506, 0.07381, 1.944266], [2.376494, 2.81881, 1.944266], [1.161782, 1.581372, 4.15477], [3.906782, 1.163628, 3.622292], [1.583218, 4.326372, 4.15477], [4.328218, 3.908628, 3.622292], [5.121494, -0.07381, 5.832797], [3.113506, 2.67119, 5.832797], [0.0, 0.0, 0.0], [2.745, 2.745, 0.0], [0.0, 0.0, 3.888531], [2.745, 2.745, 3.888531], [2.760424, -0.127919, 1.944266], [-0.015424, 2.617081, 1.944266], [2.729576, 0.127919, 5.832797], [0.015424, 2.872919, 5.832797]]}}, {"material": "Sr₀.₅Ca₀.₅Sn₀.₂₅Ti₀.₇₅O₃", "is_an_ordered_model_of_an_alloy": true, "strains_along_the_cell_vectors_in_the_plane_percent": [-0.38, -0.38], "principal_strains_in_the_plane_percent": [-0.38, -0.38], "strain_along_the_growth_percent": 0.6, "mean_bonds_A": {"Sn–O": 2.041, "Ti–O": 1.962}, "mean_B_O_B_angles_degrees": {"in the plane": 159.0, "across the plane": 159.9}, "electronic_permittivity_r2scan": 5.06, "share_of_exact_exchange": 0.197, "orbitals_of_the_edges_r2scan": {"valence": {"O 2p": 0.992}, "conduction": {"O 2p": 0.015, "Ti 3d": 0.984}}, "gap_eV": {"r²SCAN": 2.639, "HSE06": 3.768, "dielectric-dependent hybrid": 4.018, "that hybrid with spin–orbit coupling": 4.018}, "structure_before_relaxing_A": {"symbols": ["O", "O", "O", "O", "O", "O", "O", "O", "O", "O", "O", "O", "Sn", "Ti", "Ti", "Ti", "Sr", "Ca", "Sr", "Ca"], "cell": [[5.49, 0.0, 0.0], [0.0, 5.49, 0.0], [0.0, 0.0, 7.811874]], "positions": [[1.23525, 1.50975, -0.19529], [3.98025, 1.23525, 0.19529], [1.50975, 4.25475, -0.19529], [4.25475, 3.98025, 0.19529], [0.274509, 0.0, 1.952969], [2.470491, 2.745, 1.952969], [1.23525, 1.50975, 4.101227], [3.98025, 1.23525, 3.710647], [1.50975, 4.25475, 4.101227], [4.25475, 3.98025, 3.710647], [-0.274509, 0.0, 5.858906], [3.019509, 2.745, 5.858906], [0.0, 0.0, 0.0], [2.745, 2.745, 0.0], [0.0, 0.0, 3.905937], [2.745, 2.745, 3.905937], [2.745, 0.0, 1.952969], [0.0, 2.745, 1.952969], [2.745, 0.0, 5.858906], [0.0, 2.745, 5.858906]]}, "structure_after_relaxing_A": {"symbols": ["O", "O", "O", "O", "O", "O", "O", "O", "O", "O", "O", "O", "Sn", "Ti", "Ti", "Ti", "Sr", "Ca", "Sr", "Ca"], "cell": [[5.49, 0.0, 0.0], [-0.0, 5.49, 0.0], [0.00311, 0.00684, 7.840687]], "positions": [[1.150238, 1.6685, 7.491995], [3.839602, 1.16772, -0.113835], [1.653507, 4.32912, 7.954522], [4.342871, 3.82834, 0.348692], [0.104273, 0.360605, 2.01341], [2.541064, 2.499424, 1.974928], [1.223016, 1.525617, 4.221239], [3.997066, 1.255895, 4.036852], [1.496043, 4.240945, 3.803835], [4.270093, 3.971223, 3.619448], [5.388837, -0.353765, 5.827277], [2.952045, 2.997416, 5.865759], [0.0, 0.0, -0.0], [2.745, 2.745, -0.0], [0.001555, 0.00342, 3.920344], [2.746555, 2.74842, 3.920344], [2.839915, -0.030093, 2.000034], [0.137326, 2.737627, 2.037064], [2.653195, 0.036933, 5.840653], [-0.134216, 2.759213, 5.803623]]}}], "superlattice": {"thicknesses_A": {"NaTaO₃": 21.4, "Sr₀.₅Ca₀.₅Sn₀.₂₅Ti₀.₇₅O₃": 25.5}, "atoms_held": [1, 3, 6, 8, 11, 14, 17, 20, 23, 26, 29, 31, 34, 36, 39, 42, 45, 48, 51, 53, 56, 59, 63, 66, 70, 73, 76, 79, 82, 85, 89, 92, 95, 98, 102, 105, 108, 111, 115, 118], "structure_before_relaxing_A": {"symbols": ["O", "O", "O", "O", "O", "O", "O", "O", "O", "O", "O", "O", "O", "O", "O", "O", "O", "O", "O", "O", "O", "O", "O", "O", "O", "O", "O", "O", "O", "O", "O", "O", "O", "Ta", "Ta", "Ta", "Ta", "Ta", "Ta", "Ta", "Ta", "Ta", "Ta", "Ta", "Na", "Na", "Na", "Na", "Na", "Na", "Na", "Na", "Na", "Na", "Na", "O", "O", "O", "O", "O", "O", "O", "O", "O", "O", "O", "O", "O", "O", "O", "O", "O", "O", "O", "O", "O", "O", "O", "O", "O", "O", "O", "O", "O", "O", "O", "O", "O", "O", "O", "O", "O", "O", "O", "Sn", "Sn", "Sn", "Ti", "Ti", "Ti", "Ti", "Ti", "Ti", "Ti", "Ti", "Ti", "Ti", "Sr", "Sr", "Sr", "Ca", "Ca", "Ca", "Sr", "Sr", "Sr", "Sr", "Ca", "Ca", "Ca"], "cell": [[5.49, 0.0, 0.0], [0.0, 5.49, 0.0], [0.010108, 0.02223, 46.869153]], "positions": [[1.17189, 1.603602, 46.602914], [1.161782, 1.581372, 7.510823], [1.161782, 1.581372, 15.287885], [3.906782, 1.163628, 8.043301], [3.906782, 1.163628, 15.820363], [1.593325, 4.348602, 46.602914], [1.583218, 4.326372, 7.510823], [1.583218, 4.326372, 15.287885], [4.328218, 3.908628, 8.043301], [4.328218, 3.908628, 15.820363], [0.368506, 0.07381, 1.944266], [0.368506, 0.07381, 9.721328], [0.368506, 0.07381, 17.49839], [2.376494, 2.81881, 1.944266], [2.376494, 2.81881, 9.721328], [2.376494, 2.81881, 17.49839], [1.161782, 1.581372, 4.15477], [1.161782, 1.581372, 11.931832], [1.161782, 1.581372, 19.708894], [3.906782, 1.163628, 3.622292], [3.906782, 1.163628, 11.399354], [3.906782, 1.163628, 19.176416], [1.583218, 4.326372, 4.15477], [1.583218, 4.326372, 11.931832], [1.583218, 4.326372, 19.708894], [4.328218, 3.908628, 3.622292], [4.328218, 3.908628, 11.399354], [4.328218, 3.908628, 19.176416], [5.121494, 5.41619, 5.832797], [5.121494, 5.41619, 13.609859], [3.113506, 2.67119, 5.832797], [3.113506, 2.67119, 13.609859], [3.113506, 2.67119, 21.386921], [0.0, 0.0, -0.0], [5.49, 5.49, 7.777062], [5.49, 5.49, 15.554124], [2.745, 2.745, 7.777062], [2.745, 2.745, 15.554124], [5.49, 5.49, 3.888531], [5.49, 5.49, 11.665593], [5.49, 5.49, 19.442655], [2.745, 2.745, 3.888531], [2.745, 2.745, 11.665593], [2.745, 2.745, 19.442655], [2.760424, 5.362081, 1.944266], [2.760424, 5.362081, 9.721328], [2.760424, 5.362081, 17.49839], [5.474576, 2.617081, 1.944266], [5.474576, 2.617081, 9.721328], [5.474576, 2.617081, 17.49839], [2.729576, 0.127919, 5.832797], [2.729576, 0.127919, 13.609859], [0.015424, 2.872919, 5.832797], [0.015424, 2.872919, 13.609859], [0.015424, 2.872919, 21.386921], [1.147906, 1.66337, 22.9984], [1.151016, 1.67021, 30.839087], [1.154126, 1.67705, 38.679774], [3.84038, 1.16943, 23.233257], [3.84349, 1.17627, 31.073944], [3.8466, 1.18311, 38.914631], [3.84971, 1.18995, 46.755318], [1.651175, 4.32399, 23.460927], [1.654285, 4.33083, 31.301614], [1.657395, 4.33767, 39.142301], [4.343649, 3.83005, 23.695784], [4.346759, 3.83689, 31.536471], [4.349869, 3.84373, 39.377158], [4.342871, 3.82834, 0.348692], [0.105051, 0.362315, 25.360502], [0.108161, 0.369155, 33.201189], [0.111271, 0.375995, 41.041876], [2.541842, 2.501134, 25.32202], [2.544952, 2.507974, 33.162707], [2.548062, 2.514814, 41.003394], [1.223794, 1.527327, 27.568331], [1.226904, 1.534167, 35.409018], [1.230014, 1.541007, 43.249705], [3.997844, 1.257605, 27.383944], [4.000954, 1.264445, 35.224631], [4.004064, 1.271285, 43.065318], [1.496821, 4.242655, 27.150927], [1.499931, 4.249495, 34.991614], [1.503041, 4.256335, 42.832301], [4.270871, 3.972933, 26.96654], [4.273981, 3.979773, 34.807227], [4.277091, 3.986613, 42.647914], [5.386505, 5.131105, 21.333682], [5.389615, 5.137945, 29.174369], [5.392725, 5.144785, 37.015056], [5.395835, 5.151625, 44.855743], [2.952823, 2.999126, 29.212851], [2.955933, 3.005966, 37.053538], [2.959043, 3.012806, 44.894225], [5.490778, 5.49171, 23.347092], [5.493888, 5.49855, 31.187779], [5.496998, 5.50539, 39.028466], [2.745778, 2.74671, 23.347092], [2.748888, 2.75355, 31.187779], [2.751998, 2.76039, 39.028466], [2.745, 2.745, -0.0], [5.492333, 5.49513, 27.267436], [5.495443, 5.50197, 35.108123], [5.498553, 5.50881, 42.94881], [2.747333, 2.75013, 27.267436], [2.750443, 2.75697, 35.108123], [2.753553, 2.76381, 42.94881], [2.840693, 5.461617, 25.347126], [2.843803, 5.468457, 33.187813], [2.846913, 5.475297, 41.0285], [0.138104, 2.739337, 25.384156], [0.141214, 2.746177, 33.224843], [0.144324, 2.753017, 41.06553], [2.650863, 0.031803, 21.347058], [2.653973, 0.038643, 29.187745], [2.657083, 0.045483, 37.028432], [2.660193, 0.052323, 44.869119], [5.356562, 2.760923, 29.150715], [5.359672, 2.767763, 36.991402], [5.362782, 2.774603, 44.832089]]}, "structure_after_relaxing_A": {"symbols": ["O", "O", "O", "O", "O", "O", "O", "O", "O", "O", "O", "O", "O", "O", "O", "O", "O", "O", "O", "O", "O", "O", "O", "O", "O", "O", "O", "O", "O", "O", "O", "O", "O", "Ta", "Ta", "Ta", "Ta", "Ta", "Ta", "Ta", "Ta", "Ta", "Ta", "Ta", "Na", "Na", "Na", "Na", "Na", "Na", "Na", "Na", "Na", "Na", "Na", "O", "O", "O", "O", "O", "O", "O", "O", "O", "O", "O", "O", "O", "O", "O", "O", "O", "O", "O", "O", "O", "O", "O", "O", "O", "O", "O", "O", "O", "O", "O", "O", "O", "O", "O", "O", "O", "O", "O", "Sn", "Sn", "Sn", "Ti", "Ti", "Ti", "Ti", "Ti", "Ti", "Ti", "Ti", "Ti", "Ti", "Sr", "Sr", "Sr", "Ca", "Ca", "Ca", "Sr", "Sr", "Sr", "Sr", "Ca", "Ca", "Ca"], "cell": [[5.49, 0.0, 0.0], [0.0, 5.49, 0.0], [0.010108, 0.02223, 46.869153]], "positions": [[1.167552, 1.557606, 46.496682], [1.161782, 1.581372, 7.510823], [1.153095, 1.586405, 15.255565], [3.906782, 1.163628, 8.043301], [3.892455, 1.147634, 15.780625], [1.505954, 4.254966, 46.669502], [1.583218, 4.326372, 7.510823], [1.582112, 4.329783, 15.323312], [4.328218, 3.908628, 8.043301], [4.331292, 3.907156, 15.823667], [0.327765, 0.120011, 1.939535], [0.368506, 0.07381, 9.721328], [0.336942, 0.166516, 17.479802], [2.413663, 2.73474, 1.922897], [2.376494, 2.81881, 9.721328], [2.397468, 2.723931, 17.4844], [1.145996, 1.582069, 4.159027], [1.161782, 1.581372, 11.931832], [1.175184, 1.58249, 19.750912], [3.881011, 1.134246, 3.657314], [3.906782, 1.163628, 11.399354], [3.893103, 1.135594, 19.296539], [1.574184, 4.324598, 4.104026], [1.583218, 4.326372, 11.931832], [1.647847, 4.384093, 19.511766], [4.332326, 3.898793, 3.607902], [4.328218, 3.908628, 11.399354], [4.355862, 3.894849, 19.105454], [5.120735, 5.397612, 5.834158], [5.121494, 5.41619, 13.609859], [3.09803, 2.682314, 5.827659], [3.113506, 2.67119, 13.609859], [3.035126, 2.873798, 21.367795], [-0.01352, 0.045337, 0.035517], [5.49, 5.49, 7.777062], [5.486553, 5.502889, 15.532994], [2.745, 2.745, 7.777062], [2.749451, 2.743389, 15.558746], [5.480902, 5.520964, 3.911751], [5.49, 5.49, 11.665593], [5.476516, 5.461022, 19.395568], [2.75544, 2.763877, 3.853484], [2.745, 2.745, 11.665593], [2.729989, 2.754246, 19.463447], [2.739844, 5.426456, 1.917227], [2.760424, 5.362081, 9.721328], [2.740931, 5.390634, 17.469618], [5.514182, 2.703779, 1.899535], [5.474576, 2.617081, 9.721328], [5.497271, 2.617977, 17.454323], [2.722479, 0.139861, 5.817624], [2.729576, 0.127919, 13.609859], [0.015049, 2.884008, 5.832361], [0.015424, 2.872919, 13.609859], [-0.054146, 2.800497, 21.547308], [1.230604, 1.60251, 23.089082], [1.151016, 1.67021, 30.839087], [1.145768, 1.677225, 38.684536], [3.884198, 1.195305, 23.419075], [3.84349, 1.17627, 31.073944], [3.839821, 1.179471, 38.96122], [3.89466, 1.17877, 46.973117], [1.647392, 4.304359, 23.380655], [1.654285, 4.33083, 31.301614], [1.66254, 4.345961, 39.099387], [4.309578, 3.875098, 23.766887], [4.346759, 3.83689, 31.536471], [4.348119, 3.838575, 39.387753], [4.271577, 3.908852, 0.206355], [0.194748, 0.309936, 25.398942], [0.108161, 0.369155, 33.201189], [0.176556, 0.318849, 41.051449], [2.490766, 2.559613, 25.3574], [2.544952, 2.507974, 33.162707], [2.486232, 2.575203, 41.01328], [1.237883, 1.54846, 27.607791], [1.226904, 1.534167, 35.409018], [1.177484, 1.554061, 43.27175], [4.012856, 1.269843, 27.351713], [4.000954, 1.264445, 35.224631], [3.947889, 1.227521, 42.929356], [1.523417, 4.260483, 27.237216], [1.499931, 4.249495, 34.991614], [1.48213, 4.263003, 43.007318], [4.29048, 3.979447, 26.980301], [4.273981, 3.979773, 34.807227], [4.268039, 3.958185, 42.668557], [5.273024, 5.256458, 21.341149], [5.367897, 5.145816, 29.188208], [5.392725, 5.144785, 37.015056], [5.244124, 5.307474, 44.899789], [2.974101, 2.993599, 29.229986], [2.955933, 3.005966, 37.053538], [3.052582, 2.85669, 44.900957], [5.497489, 5.480851, 23.377172], [5.493888, 5.49855, 31.187779], [5.491997, 5.499328, 39.030334], [2.74307, 2.727088, 23.443132], [2.748888, 2.75355, 31.187779], [2.735366, 2.766457, 39.035187], [2.757489, 2.805027, 0.030851], [5.447544, 5.436692, 27.274355], [5.495443, 5.50197, 35.108123], [5.536758, 5.586075, 42.96959], [2.676267, 2.725535, 27.318486], [2.750443, 2.75697, 35.108123], [2.830249, 2.790671, 42.961578], [2.797025, 5.436929, 25.371909], [2.843803, 5.468457, 33.187813], [2.827241, 5.459499, 41.03331], [0.049972, 2.667211, 25.395679], [0.141214, 2.746177, 33.224843], [0.126977, 2.737009, 41.079211], [2.696934, 0.086513, 21.478843], [2.651483, 0.035645, 29.199272], [2.657083, 0.045483, 37.028432], [2.720479, 0.117098, 44.891907], [5.339424, 2.752086, 29.166665], [5.359672, 2.767763, 36.991402], [5.508137, 2.932683, 44.877485]]}}, "run_times": ["r²SCAN relaxation of a strained layer in the DFT code, 4 runs (20 atoms): 43 to 151 s each on 16 vCPUs (Intel Xeon).", "r²SCAN bands and permittivity of a strained layer in the DFT code, 2 runs (20 atoms): 55 to 150 s each on 16 vCPUs (AMD EPYC, Intel Xeon).", "r²SCAN, HSE06, dielectric-dependent hybrid and spin–orbit levels of a strained layer in the DFT code, 2 runs (20 atoms): 72 to 212 s each on 16 vCPUs (AMD EPYC, Intel Xeon).", "r²SCAN relaxation of the superlattice (120 atoms): 290 s on 16 vCPUs (AMD EPYC)."]}